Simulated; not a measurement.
{"formula": "Gd2Ge2O7", "space_group": "Fd-3m", "property": "relaxed structure and formation energy", "method": {"name": "r²SCAN", "program": "dft", "known_error": "On oxides and halides in our tests, it missed measured formation enthalpies by 0.07 eV per atom and volumes by 1% on average. Its competing phases and elements may have used any of our builds. Put on one zero, their energies agreed within 0.13 meV per atom in nine of ten, but about one magnetic run in fifty ended in another state."}, "notes": ["A learned potential took the relaxation's first steps, and DFT finished it. No distortion of lower symmetry was looked for, except any that an order of spins or orbitals brings, so the crystal may be unstable against one.", "The hull is built from a list of measured and predicted phases of these elements, in the same method. Most of those were relaxed by a learned potential and then loosely by DFT, which in a few left the potential's cell as it was.", "A label such as O1 counts that element's sites, in the structure's order.", "The formation energy is relative to ferromagnetic hcp Gd, diamond Ge and O₂ molecules.", "The gap in r²SCAN is typically 20 to 30% too narrow, by our tests.", "r²SCAN can choose the wrong magnetic order, or give one to a crystal that really has none."], "structure": {"origin_choice": 2, "cell": {"a": 10.005}, "sites": [["Gd", "16c", 0, 0, 0], ["Ge", "16d", 0.5, 0.5, 0.5], ["O", "8a", 0.125, 0.125, 0.125], ["O", "48f", 0.4252, 0.125, 0.125]], "relaxed_in": "r²SCAN", "before_relaxation": {"source": "a guess, made by putting other elements into another crystal's structure, and relaxing or resizing it with learned potentials", "space_group": "Fd-3m", "origin_choice": 2, "cell": {"a": 10.008}, "sites": [["Gd", "16c", 0, 0, 0], ["Ge", "16d", 0.5, 0.5, 0.5], ["O", "8a", 0.125, 0.125, 0.125], ["O", "48f", 0.4251, 0.125, 0.125]]}}, "values": {"formation_energy_eV_per_atom": -2.773, "energy_above_hull_meV_per_atom": 10, "cohesive_energy_eV_per_atom": 6.02, "band_gap_eV": 3.54, "gap_is_direct": false, "least_direct_gap_eV": 4.02, "density_g_per_cm3": 7.58, "volume_Å3_per_atom": 11.38, "magnetic_order": "antiferromagnetic", "kind_of_order_is_decided_in_this_method": true, "net_moment_μB_per_formula_unit": 0.0, "dimensions_of_bonding": 3, "is_polar": false, "nearest_neighbours_Å": {"Ge–O": 1.92, "Gd–O": 2.17}, "neighbours": {"Gd": "8 O (2 at 2.17 and 6 at 2.49 Å, the nearest two 180° apart)", "Ge": "6 O at 1.92 Å [GeO₆ octahedron, angles 85 to 95°]", "O1": "4 Gd at 2.17 Å", "O2": "2 Ge at 1.92 Å (134° apart) and 2 Gd at 2.49 Å"}, "shortest_distances_of_other_pairs_Å": {"Gd–Gd": 3.54, "Gd–Ge": 3.54, "Ge–Ge": 3.54}, "lowest_mixture_of_other_formulas": [{"formula": "Gd2Ge3O9", "space_group": "P-1", "share_of_atoms": 0.636, "formation_energy_eV_per_atom": -2.549, "structure_is_by_analogy": true}, {"formula": "Gd2GeO5", "space_group": "P2_1/c", "share_of_atoms": 0.364, "formation_energy_eV_per_atom": -3.094, "structure_is_from": "the Materials Project"}], "energy_above_that_mixture_meV_per_atom": -25}, "measured": ["Measured on Gd2Ge2O7 (phase not stated): density 6.7 g/cm³.", "Measured on Gd2Ge2O7 (P1): volume 13.02 Å³/atom (diffraction)."], "notes_on_the_results": {"notes": ["Through its 8 O, Gd shares edges with 6 Gd and 6 Ge. Through its 6 O, Ge shares edges with 6 Gd, and corners with 6 Ge (Ge–O–Ge 134°).", "The crystal lies 10 meV per atom above another structure of this formula, one from OQMD in space group P4_12_12. That structure has a formation energy of −2.782 eV per atom and 13.5 Å³ per atom, and is listed with 44 atoms in its primitive cell. On its own mesh of k-points, that structure's gap is 4.5 eV in r²SCAN (a full calculation may find another magnetic order, and a gap that differs by about 1 eV).", "Another structure of this formula, a measured one (COD 1528084) in space group P1, lies 2 meV per atom below the crystal, which counts as a tie, and its volume is about 14% larger.", "The relaxed crystal is itself among the listed phases, one built by analogy with a form of Y₂Ge₂O₇.", "The band gap is indirect, from a point near k = (0.66, 0.66, 0) to Γ. The least direct gap lies at Γ. Here k is in the reciprocal axes of the conventional cell."]}, "run_times": {"relaxation_and_ground_state": ["The learned potential PET-OMat, first guess at the structure, which DFT may not use (22 atoms): 13 s on 4 vCPUs (AMD EPYC).", "r²SCAN single point, 5 runs (22 atoms, spin-polarised): from 14 s (4×4×4 k-mesh, light settings) to 28 s (6×6×6 k-mesh) on 4 vCPUs (AMD EPYC), summing to 96 s.", "r²SCAN single point, 4 runs (spin-polarised): from 11 s (44 atoms, 32 k-points, light settings) to 18 s (22 atoms, 6×6×6 k-mesh) on 16 vCPUs (AMD EPYC), summing to 54 s.", "r²SCAN relaxation (22 atoms, 4×4×4 k-mesh, spin-polarised, 5 steps): 11 s on 16 vCPUs (AMD EPYC).", "r²SCAN single point with band energies, 2 runs (22 atoms, 6×6×6 k-mesh, spin-polarised): 23 s (bands at 18 k-points) and 31 s (bands at 53 k-points) on 16 vCPUs (AMD EPYC).", "Together these used 39 vCPU-minutes."]}}